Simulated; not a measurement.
{"material": "HfO2 with Er on 18.8% of the cation sites and compensating vacancies on 4.69% of the O sites, stress-free", "wanted": "its permittivity, stiffness and piezoelectric constants", "series": ["HfO2 with 6 X on cation sites and 3 anion vacancies, in a cell of 32 formula units, stress-free: the element X changes", "HfO2 with 2n Er on cation sites and n anion vacancies, in a cell of 32 formula units, stress-free: the number n changes", "Fluorite oxides with 6 Er on cation sites and 3 anion vacancies, in a cell of 32 formula units, stress-free: the host changes"], "method": "Plane-wave PAW DFT in our DFT code, at 0 K, in a neutral periodic cell of 32 formula units, Hf26Er6O61, with a smooth cutoff centred at 570 eV (510 in HSE06). Structures were searched with the learned potential PET-MAD, and relaxed on the forces of r²SCAN+rVV10. The cations are in one fixed quasi-random arrangement. Vacancies and guest anions are on the lowest sites that a search of each stress-free phase found. The search for the tetragonal phase leans against forms in which Hf and Zr lose their eighth bond, so such a form can lie lower. The cell's edges are relaxed and its angles held, but for the monoclinic one. The 4f shell of Er is held in the core. Values in r²SCAN, PBEsol, LDA and HSE06 are each relaxed again in that functional, on its own lattice. Gaps are between the last filled and the first empty level on four k-points that include Γ, after a search for lower electronic states. Optical permittivities and Born charges are by perturbation theory, on k-points that our DFT code refines. The ions' harmonic response, the stiffness and the Berry phases are by finite differences on the k-point (¼, ¼, ¼), and in HSE06 on those four points.", "definitions": "Permittivities are relative and at fixed strain, stiffnesses are at fixed field, and piezoelectric constants are the proper ones. All are those of one domain, with no part from moving walls, hopping defects or a change of phase. Axes 1, 2 and 3 are x, y and z, which lie along or near each cell's a, b and c. In the polar phase a is the long axis, and c points along the polarisation as counted from the fluorite structure. The tetragonal phase has a cell like the fluorite's, and its fourfold axis is that of its largest shift, which is usually a. d33f is along c, with the plane across it clamped. A mean is a third of the trace. The effective polar frequency is that at which one vibration with all the Born charges' strength would give the ions' part of the permittivity. The shifts are means along axis 3, for a field or a strain along it, and linearity is tested only there. Coordinations are Hoppe's effective ones.", "known_errors": ["Mean errors of r²SCAN+rVV10 against measurements at room temperature, with marks that were set beforehand: monoclinic and polar fluorites' static permittivity, 17% on 4 values (mark 25%); bulk yttria-stabilised zirconia's static permittivity, 21% on 4 values (mark 20%) and 44% on 1 change with doping, which misses; doped tetragonal and cubic films' static permittivity, 41% on 6 values (mark 25%), which misses; yttria-stabilised zirconia's optical permittivity, 9% on 1 value (mark 10%).", "For HfO2 and its alloys alone, the sizes were off by these amounts: static permittivity −31 to +145% (8 values).", "For ZrO2 and its alloys alone, the sizes were off by these amounts: static permittivity −11 to +27% (6 values); optical permittivity +9% (1 value).", "Laboratories differ by up to about half on these permittivities. Stiffnesses, piezoelectric constants, strained films and uncompensated vacancies weren't checked against measurements.", "Against denser k-meshes, in one or two doped cells, the semilocal permittivities, stiffnesses and e33 moved by 0.2% at most, and the shears' e by under 2%, but the one k-point splits tetragonal HfO2's two equal principal values by up to 6%.", "In 16 polar cells VASP, along our DFT code's patterns of shifts, differed on average by 2.9% in the ions' part of ε33, 3.7% in e33 and 0.6% in C33.", "In 3 doped hafnias, the standard deviation between two or three quasi-random arrangements was 0 to 2% in the monoclinic phase's mean static permittivity, 1 to 5% in the polar one's, 18 to 39% in the tetragonal one's and 7 to 43% in e33.", "In 5 doped zirconias, the standard deviation between two or three quasi-random arrangements was 0 to 1% in the monoclinic phase's mean static permittivity, 1 to 10% in the polar one's, 2 to 7% in the tetragonal one's and 3 to 32% in e33."], "doubts": ["Some of these results are doubtful; see the notes after them."], "phases": {"polar orthorhombic (Pca2₁)": {"mean_static_permittivity": {"r²SCAN+rVV10": 25.0, "r²SCAN": 24.8, "PBEsol": 28.1, "HSE06": 24.1}, "static_permittivity_11_22_33": {"r²SCAN+rVV10": [20.6, 23.5, 30.9], "r²SCAN": [21.0, 24.3, 29.1], "PBEsol": [22.3, 25.7, 36.3], "HSE06": [20.3, 23.3, 28.8]}, "mean_optical_permittivity": {"r²SCAN+rVV10": 4.56, "r²SCAN": 4.53, "PBEsol": 4.94, "HSE06": 4.26}, "e33_C_per_m2": {"r²SCAN+rVV10": -0.02, "r²SCAN": -0.05, "PBEsol": 0.27, "HSE06": -0.01}, "e31_C_per_m2": {"r²SCAN+rVV10": 0.97, "r²SCAN": 0.35, "PBEsol": 1.62, "HSE06": 0.37}, "e32_C_per_m2": {"r²SCAN+rVV10": 0.06, "r²SCAN": -0.14, "PBEsol": 0.43, "HSE06": -0.07}, "e15_C_per_m2": {"r²SCAN+rVV10": 0.35, "r²SCAN": 0.25, "PBEsol": 0.39, "HSE06": 0.24}, "e24_C_per_m2": {"r²SCAN+rVV10": 0.7, "r²SCAN": 0.69, "PBEsol": 0.76, "HSE06": 0.63}, "d33_pm_per_V": {"r²SCAN+rVV10": -1.0, "r²SCAN": -0.4, "PBEsol": -1.0, "HSE06": -0.3}, "d31_pm_per_V": {"r²SCAN+rVV10": 3.5, "r²SCAN": 1.4, "PBEsol": 6.0, "HSE06": 1.3}, "d32_pm_per_V": {"r²SCAN+rVV10": -0.5, "r²SCAN": -0.7, "PBEsol": -0.1, "HSE06": -0.5}, "d15_pm_per_V": {"r²SCAN+rVV10": 6.0, "r²SCAN": 4.4, "PBEsol": 7.8, "HSE06": 4.4}, "d24_pm_per_V": {"r²SCAN+rVV10": 9.4, "r²SCAN": 9.6, "PBEsol": 11.3, "HSE06": 8.5}, "d33f_pm_per_V": {"r²SCAN+rVV10": -0.06, "r²SCAN": -0.13, "PBEsol": 0.71, "HSE06": -0.02}, "C11_C22_C33_GPa": {"r²SCAN+rVV10": [349, 412, 411], "r²SCAN": [342, 404, 403], "PBEsol": [321, 392, 393], "HSE06": [337, 404, 404]}, "C23_C13_C12_GPa": {"r²SCAN+rVV10": [138, 118, 128], "r²SCAN": [133, 111, 124], "PBEsol": [131, 110, 117], "HSE06": [129, 105, 117]}, "C44_C55_C66_GPa": {"r²SCAN+rVV10": [75, 61, 85], "r²SCAN": [74, 59, 82], "PBEsol": [69, 54, 79], "HSE06": [75, 58, 81]}, "Hill_bulk_and_shear_moduli_GPa": {"r²SCAN+rVV10": [214, 92], "r²SCAN": [208, 90], "PBEsol": [200, 85], "HSE06": [204, 90]}, "gap_eV": {"r²SCAN+rVV10": 4.41, "r²SCAN": 4.45, "PBEsol": 3.92, "HSE06": 5.55}, "lattice_constants_A": {"r²SCAN+rVV10": [5.201, 5.091, 5.115], "r²SCAN": [5.219, 5.103, 5.128], "PBEsol": [5.196, 5.088, 5.112], "HSE06": [5.219, 5.107, 5.131]}, "no_value": {"LDA": "It relaxed to a structure nearer to the tetragonal phase. It ended 0.29 Å rms from the pure tetragonal phase, with 0 atoms over 0.7 Å from its sites, and 24% of the way to the polar phase."}, "what_explains_them_in_r²SCAN+rVV10": {"volume_per_cation_site_A3": 33.86, "density_g_per_cm3": 10.146, "by_element": {"Er": {"coordination": 7.0, "bond_A": 2.292, "bader_charge_e": 2.22, "mean_born_charge_e": 3.92, "shift_against_O_pm_per_MV_per_cm": 3.81, "shift_against_O_pm_per_percent_of_strain": -0.44}, "Hf": {"coordination": 6.5, "bond_A": 2.126, "bader_charge_e": 2.72, "mean_born_charge_e": 5.12, "shift_against_O_pm_per_MV_per_cm": 3.22, "shift_against_O_pm_per_percent_of_strain": -0.11}, "O": {"coordination": 3.4, "bond_A": 2.148, "bader_charge_e": -1.38, "mean_born_charge_e": -2.57}}, "largest_shear_stress_that_the_held_shape_leaves_GPa": 1.9, "anions'_mean_polar_shift_A": 0.166, "vacancies'_and_guest_anions'_sites": [{"what": "anion vacancy", "bonded_sites": ["Er", "Er", "Hf"], "nearest_dopant_A": 2.0, "nearest_vacancy_A": 6.4}, {"what": "anion vacancy", "bonded_sites": ["Hf", "Hf", "Hf"], "nearest_dopant_A": 4.2, "nearest_vacancy_A": 3.0}, {"what": "anion vacancy", "bonded_sites": ["Hf", "Hf", "Hf"], "nearest_dopant_A": 3.7, "nearest_vacancy_A": 3.0}], "effective_polar_frequency_per_cm": 263, "ions'_part_of_the_permittivity_33": {"linear": 26.4, "between fields of ±1 MV/cm": 67.2}, "with_the_ions_clamped": {"e33_C_per_m2": 0.36, "C33_GPa": 444}, "ions'_part_of_e33_C_per_m2": {"linear": -0.38, "between strains of ±0.5%": -0.39}}}, "tetragonal (P4₂/nmc)": {"mean_static_permittivity": {"r²SCAN+rVV10": 37.0, "r²SCAN": 29.3, "PBEsol": 39.7, "LDA": 29.3, "HSE06": 28.5}, "static_permittivity's_principal_values": {"r²SCAN+rVV10": [24.8, 27.2, 59.0], "r²SCAN": [25.7, 27.1, 35.0], "PBEsol": [26.5, 30.2, 62.3], "LDA": [24.6, 29.4, 33.9], "HSE06": [24.7, 25.8, 35.1]}, "mean_optical_permittivity": {"r²SCAN+rVV10": 4.6, "r²SCAN": 4.57, "PBEsol": 4.99, "LDA": 5.02, "HSE06": 4.3}, "gap_eV": {"r²SCAN+rVV10": 4.7, "r²SCAN": 4.74, "PBEsol": 4.15, "LDA": 4.12, "HSE06": 5.91}, "lattice_constants_A": {"r²SCAN+rVV10": [5.131, 5.112, 5.101], "r²SCAN": [5.151, 5.123, 5.116], "PBEsol": [5.127, 5.108, 5.097], "LDA": [5.078, 5.064, 5.052], "HSE06": [5.149, 5.125, 5.117]}, "share_of_Hf_and_Zr_with_eight_bonds_of_those_that_vacancies_allow": {"r²SCAN+rVV10": 0.49, "r²SCAN": 0.43, "PBEsol": 0.49, "LDA": 0.49, "HSE06": 0.49}, "no_value": {"r²SCAN+rVV10": "It's unstable against some strain, so nothing that rests on its stiffness is given."}, "note": "In r²SCAN+rVV10 it's nearer to the cubic phase than to the tetragonal one.", "what_explains_them_in_r²SCAN+rVV10": {"volume_per_cation_site_A3": 33.45, "density_g_per_cm3": 10.27, "by_element": {"Er": {"coordination": 7.2, "bond_A": 2.305, "bader_charge_e": 2.23, "mean_born_charge_e": 3.93, "shift_against_O_pm_per_MV_per_cm": 1.41}, "Hf": {"coordination": 6.7, "bond_A": 2.136, "bader_charge_e": 2.73, "mean_born_charge_e": 5.21, "shift_against_O_pm_per_MV_per_cm": 1.4}, "O": {"coordination": 3.5, "bond_A": 2.157, "bader_charge_e": -1.38, "mean_born_charge_e": -2.61}}, "largest_shear_stress_that_the_held_shape_leaves_GPa": 1.0, "anions'_mean_tetragonal_shift_along_a_b_c_A": [0.08, 0.03, 0.02], "vacancies'_and_guest_anions'_sites": [{"what": "anion vacancy", "bonded_sites": ["Er", "Hf", "Hf", "Hf"], "nearest_dopant_A": 2.2, "nearest_vacancy_A": 3.6}, {"what": "anion vacancy", "bonded_sites": ["Er", "Hf", "Hf", "Hf"], "nearest_dopant_A": 2.2, "nearest_vacancy_A": 3.6}, {"what": "anion vacancy", "bonded_sites": ["Er", "Hf", "Hf", "Hf"], "nearest_dopant_A": 2.2, "nearest_vacancy_A": 5.7}], "effective_polar_frequency_per_cm": 212, "ions'_part_of_the_permittivity_33": {"linear": 32.4, "between fields of ±1 MV/cm": 33.5}}}, "monoclinic (P2₁/c)": {"mean_static_permittivity": {"r²SCAN+rVV10": 16.5, "r²SCAN": 16.9, "PBEsol": 17.4, "LDA": 16.7, "HSE06": 16.3}, "static_permittivity's_principal_values": {"r²SCAN+rVV10": [14.7, 17.0, 17.9], "r²SCAN": [15.1, 17.4, 18.4], "PBEsol": [15.5, 17.8, 18.9], "LDA": [14.8, 17.0, 18.1], "HSE06": [14.6, 16.7, 17.6]}, "mean_optical_permittivity": {"r²SCAN+rVV10": 4.4, "r²SCAN": 4.37, "PBEsol": 4.75, "LDA": 4.78, "HSE06": 4.1}, "Hill_bulk_and_shear_moduli_GPa": {"r²SCAN+rVV10": [185, 90]}, "gap_eV": {"r²SCAN+rVV10": 4.24, "r²SCAN": 4.29, "PBEsol": 3.75, "LDA": 3.71, "HSE06": 5.36}, "lattice_constants_A": {"r²SCAN+rVV10": [5.306, 5.164, 5.195], "r²SCAN": [5.331, 5.183, 5.205], "PBEsol": [5.31, 5.168, 5.194], "LDA": [5.255, 5.12, 5.153], "HSE06": [5.337, 5.196, 5.204]}, "what_explains_them_in_r²SCAN+rVV10": {"angles_deg": [90.0, 90.0, 98.7], "volume_per_cation_site_A3": 35.19, "density_g_per_cm3": 9.763, "by_element": {"Er": {"coordination": 6.5, "bond_A": 2.265, "bader_charge_e": 2.2, "mean_born_charge_e": 3.84, "shift_against_O_pm_per_MV_per_cm": 0.55}, "Hf": {"coordination": 6.4, "bond_A": 2.115, "bader_charge_e": 2.71, "mean_born_charge_e": 5.03, "shift_against_O_pm_per_MV_per_cm": 0.5}, "O": {"coordination": 3.3, "bond_A": 2.135, "bader_charge_e": -1.37, "mean_born_charge_e": -2.52}}, "largest_shear_stress_that_the_held_shape_leaves_GPa": 1.0, "vacancies'_and_guest_anions'_sites": [{"what": "anion vacancy", "bonded_sites": ["Er", "Er", "Hf"], "nearest_dopant_A": 2.0, "nearest_vacancy_A": 5.5}, {"what": "anion vacancy", "bonded_sites": ["Hf", "Hf", "Hf"], "nearest_dopant_A": 3.8, "nearest_vacancy_A": 5.2}, {"what": "anion vacancy", "bonded_sites": ["Hf", "Hf", "Hf"], "nearest_dopant_A": 3.6, "nearest_vacancy_A": 5.2}], "effective_polar_frequency_per_cm": 335, "ions'_part_of_the_permittivity_33": {"linear": 12.5, "between fields of ±1 MV/cm": 12.5}}}}, "changes": {"from": "HfO2, stress-free", "the polar phase's mean static permittivity": {"r²SCAN+rVV10": 4.1, "r²SCAN": 3.2, "PBEsol": 5.8, "HSE06": 3.3, "methods_agree_on_the_sign": "yes"}, "the polar phase's e33, in C/m²": {"r²SCAN+rVV10": 1.38, "r²SCAN": 1.22, "PBEsol": 1.61, "HSE06": 1.29, "methods_agree_on_the_sign": "yes"}, "the polar phase's d33 with its plane clamped, in pm/V": {"r²SCAN+rVV10": 3.36, "r²SCAN": 2.97, "PBEsol": 4.13, "HSE06": 3.09, "methods_agree_on_the_sign": "yes"}, "the tetragonal phase's mean static permittivity": {"r²SCAN+rVV10": -42.6, "r²SCAN": -92.8, "PBEsol": -45.7, "LDA": -26.9, "HSE06": -52.8, "methods_agree_on_the_sign": "yes"}, "the monoclinic phase's mean static permittivity": {"r²SCAN+rVV10": -0.8, "r²SCAN": -0.7, "PBEsol": -0.8, "LDA": -0.8, "HSE06": -0.7, "methods_agree_on_the_sign": "yes"}}, "r²SCAN+rVV10_structure_of_the_polar_phase": {"cell_A": [[10.402, 0.0, 0.0], [0.0, 10.182, 0.0], [0.0, 0.0, 10.23]], "fractional_positions": {"Er": "0.9980 0.0054 0.0016; 0.7622 0.4873 0.7338; 0.4861 0.7668 0.7315; 0.5012 0.4995 0.4955; 0.5012 0.2490 0.2466; 0.2683 0.4941 0.7500", "Hf": "0.9864 0.9854 0.5137; 0.0146 0.7477 0.7530; 0.0181 0.7530 0.2548; 0.9813 0.4979 0.9987; 0.9923 0.4823 0.4962; 0.0151 0.2600 0.7555; 0.9895 0.2554 0.2397; 0.7627 0.9865 0.7530; 0.7763 0.9890 0.2624; 0.7460 0.7725 0.0173; 0.7386 0.7503 0.5093; 0.7606 0.4883 0.2543; 0.7325 0.2642 0.0007; 0.7288 0.2479 0.4997; 0.4918 0.9942 0.9890; 0.5041 0.9922 0.4831; 0.5175 0.7545 0.2439; 0.4855 0.4939 0.0037; 0.5138 0.2563 0.7571; 0.2419 0.9932 0.7616; 0.2673 0.9852 0.2360; 0.2341 0.7521 0.9976; 0.2373 0.7671 0.5003; 0.2626 0.4980 0.2462; 0.2377 0.2652 0.0141; 0.2468 0.2653 0.4997", "O": "0.8617 0.8587 0.8803; 0.8813 0.8485 0.6314; 0.8761 0.8519 0.3842; 0.8863 0.8602 0.1370; 0.9099 0.6042 0.8393; 0.8451 0.5899 0.5599; 0.9389 0.5807 0.3179; 0.8170 0.5999 0.0821; 0.8727 0.3460 0.8750; 0.8900 0.3433 0.6173; 0.8586 0.3505 0.3721; 0.8798 0.3689 0.1204; 0.9255 0.0918 0.8109; 0.8218 0.0848 0.5771; 0.9335 0.0968 0.3507; 0.8428 0.1238 0.1137; 0.6183 0.8737 0.8771; 0.6316 0.8949 0.6159; 0.6245 0.8728 0.3735; 0.6440 0.9031 0.1297; 0.6208 0.6371 0.6282; 0.6726 0.6400 0.3468; 0.5777 0.6623 0.0722; 0.6164 0.3928 0.8783; 0.6329 0.3665 0.6234; 0.6233 0.3756 0.3712; 0.6330 0.3946 0.1237; 0.6738 0.1466 0.8322; 0.5555 0.1465 0.5855; 0.6490 0.1172 0.3516; 0.5847 0.1498 0.0676; 0.3500 0.8662 0.8756; 0.3664 0.9161 0.6095; 0.3759 0.8577 0.3633; 0.3926 0.8650 0.1195; 0.4399 0.5943 0.8432; 0.3540 0.6397 0.5906; 0.4285 0.5975 0.3092; 0.3200 0.5977 0.0790; 0.3705 0.3462 0.8840; 0.3795 0.3400 0.6247; 0.3537 0.3772 0.3769; 0.3744 0.3683 0.1264; 0.4156 0.0923 0.8218; 0.3499 0.1148 0.3857; 0.3492 0.1069 0.0979; 0.1113 0.8834 0.8707; 0.1282 0.8790 0.6298; 0.1220 0.9049 0.3760; 0.1434 0.8767 0.1280; 0.1650 0.6499 0.8429; 0.0879 0.6423 0.5841; 0.1787 0.6545 0.3395; 0.0692 0.6527 0.0856; 0.1143 0.3852 0.8812; 0.1307 0.3830 0.6200; 0.1115 0.3476 0.3740; 0.1238 0.3920 0.1271; 0.1601 0.1397 0.8737; 0.1246 0.1262 0.5994; 0.1185 0.1346 0.1513"}}, "notes_on_the_results": {"doubts": ["In every method the polar cell lies 40 to 42% of the way from the pure phase to the tetragonal phase, so its piezoelectric constants can be far from an undistorted one's.", "The polar phase's ions don't respond linearly to fields of ±1 MV/cm in r²SCAN+rVV10, so its linear values may hold only for much smaller ones.", "The methods disagree widely on the polar phase's e33, in C/m²: from -0.05 to 0.27.", "In every method the tetragonal cell has distorted with the cell's own period, and only 43 to 49% of the Hf and Zr that could have eight bonds keep them. That can halve its permittivity.", "In r²SCAN+rVV10 the tetragonal cell would deform if it were wholly free, so its permittivity is only that of a held cell. The other methods weren't tested for that."]}, "run_times": ["one phase's search with PET-MAD, and its r²SCAN+rVV10 relaxations in our DFT code, 3 runs (93 atoms): 1,421 to 3,257 s each on 4 vCPUs (AMD EPYC).", "one phase's search with PET-MAD, and its r²SCAN+rVV10 relaxations in our DFT code, 3 runs (93 atoms): 3,305 to 6,693 s each on 8 vCPUs (AMD EPYC).", "r²SCAN+rVV10 relaxations and responses to fields and strains, for 3 phases, in our DFT code (93 atoms): 4,757 s on 16 vCPUs (AMD EPYC).", "the phases relaxed again in r²SCAN, in our DFT code, with steps from PET-MAD (93 atoms): 276 s on 8 vCPUs (AMD EPYC).", "r²SCAN relaxations and responses to fields and strains, for 3 phases, in our DFT code (93 atoms): 2,289 s on 16 vCPUs (AMD EPYC).", "the phases relaxed again in PBEsol, in our DFT code, with steps from PET-MAD (93 atoms): 137 s on 8 vCPUs (AMD EPYC).", "PBEsol relaxations and responses to fields and strains, for 3 phases, in our DFT code (93 atoms): 1,113 s on 16 vCPUs (AMD EPYC).", "the phases relaxed again in LDA, in our DFT code, with steps from PET-MAD (93 atoms): 253 s on 8 vCPUs (AMD EPYC).", "LDA relaxations and responses to fields and strains, for 2 phases, in our DFT code (93 atoms): 794 s on 16 vCPUs (AMD EPYC).", "HSE06 relaxations and responses to fields and strains, for 3 phases, in our DFT code (93 atoms): 476 s on one H200."]}